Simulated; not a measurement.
{"formula": "PdCu3Au", "space_group": "C2/c", "property": "relaxed structure and formation energy", "method": {"name": "r²SCAN", "program": "dft", "known_error": "On alloys and other crystals with few anions or none in our tests, it missed measured formation enthalpies by 0.05 eV per atom and volumes by 1.5% on average. Its competing phases and elements may have used any of our builds. Put on one zero, their energies agreed within 0.13 meV per atom in nine of ten, but about one magnetic run in fifty ended in another state."}, "notes": ["A learned potential took the relaxation's first steps, and DFT finished it. No distortion of lower symmetry was looked for, except any that an order of spins or orbitals brings, so the crystal may be unstable against one.", "The values with spin–orbit coupling rest on a further run, with no atom moved. All the others leave it out.", "The hull is built from a list of measured and predicted phases of these elements, in the same method. Most of those were relaxed by a learned potential and then loosely by DFT, which in a few left the potential's cell as it was.", "In our tests the cohesive energies of 22 transition metals missed by 0.4 eV per atom on average, and a compound carries its elements' errors in proportion.", "The states at the Fermi level are averaged over about 0.1 eV.", "A label such as Cu1 counts that element's sites, in the structure's order.", "The formation energy is relative to fcc Pd (ferromagnetic in r²SCAN, unlike the real metal; the moments lower that metal by about 10 meV per Pd atom), fcc Cu and fcc Au.", "Our list of phases has no other structure of this formula, so none was compared."], "structure": {"cell": {"a": 4.473, "b": 13.749, "c": 4.483, "beta": 103.41}, "sites": [["Pd", "4e", 0, 0.1464, 0.25], ["Cu", "4e", 0, 0.5454, 0.25], ["Cu", "4e", 0, 0.7499, 0.25], ["Cu", "4e", 0, 0.9554, 0.25], ["Au", "4e", 0, 0.3526, 0.25]], "relaxed_in": "r²SCAN", "before_relaxation": {"source": "a calculated one from the Alexandria database", "space_group": "C2/c", "cell": {"a": 4.567, "b": 13.767, "c": 4.589, "beta": 104.65}, "sites": [["Pd", "4e", 0, 0.1464, 0.25], ["Cu", "4e", 0, 0.5463, 0.25], ["Cu", "4e", 0, 0.7498, 0.25], ["Cu", "4e", 0, 0.9545, 0.25], ["Au", "4e", 0, 0.3525, 0.25]]}}, "values": {"formation_energy_eV_per_atom": -0.101, "energy_above_hull_meV_per_atom": 15, "cohesive_energy_eV_per_atom": 3.94, "band_gap_eV": 0.0, "states_at_fermi_level_per_eV_per_atom": 0.28, "unenhanced_sommerfeld_coefficient_mJ_per_K2_per_mol_of_atoms": 0.66, "density_g_per_cm3": 12.24, "volume_Å3_per_atom": 13.41, "magnetic_order": "none", "formation_energy_with_spin_orbit_eV_per_atom": -0.108, "band_gap_with_spin_orbit_eV": 0.0, "states_at_fermi_level_with_spin_orbit_per_eV_per_atom": 0.29, "dimensions_of_bonding": 3, "is_polar": false, "nearest_neighbours_Å": {"Cu–Cu": 2.56, "Pd–Cu": 2.63, "Cu–Au": 2.64}, "neighbours": {"Pd": "9 Cu at 2.63 to 2.66 Å and 3 Au (2 at 2.78 and 1 at 2.84 Å) [cuboctahedron]", "Cu1": "7 Cu at 2.56 to 2.81 Å, 2 Pd at 2.63 Å and 3 Au (2 at 2.64 and 1 at 2.65 Å) [cuboctahedron]", "Cu2": "4 Au at 2.65 Å, 4 Pd (2 at 2.65 and 2 at 2.66 Å) and 4 Cu (2 at 2.78, 1 at 2.81 and 1 at 2.82 Å) [cuboctahedron]", "Cu3": "7 Cu (4 at 2.56, 2 at 2.78 and 1 at 2.82 Å), 3 Pd (1 at 2.63 and 2 at 2.64 Å) and 2 Au at 2.65 Å [cuboctahedron]", "Au": "9 Cu (2 at 2.64 and 7 at 2.65 Å) and 3 Pd (2 at 2.78 and 1 at 2.84 Å) [cuboctahedron]"}, "shortest_distances_of_other_pairs_Å": {"Au–Au": 3.96, "Pd–Pd": 3.98}, "lowest_mixture_of_other_formulas": [{"formula": "PdCu2Au", "space_group": "I4/mmm", "share_of_atoms": 0.6, "formation_energy_eV_per_atom": -0.14, "structure_is_from": "OQMD"}, {"formula": "PdCu6Au", "space_group": "P4/mmm", "share_of_atoms": 0.4, "formation_energy_eV_per_atom": -0.079, "structure_is_from": "Alexandria"}], "energy_above_that_mixture_meV_per_atom": 15}, "notes_on_the_results": {"notes": ["No lower state came from starting with parallel spins."]}, "run_times": {"relaxation_and_ground_state": ["The learned potential PET-MAD, first guess at the structure, which DFT may not use (10 atoms): 12 s on 4 vCPUs (AMD EPYC).", "r²SCAN single point, 2 runs (10 atoms): 11 s (240 k-points, light settings) and 12 s (75 k-points, spin-polarised) on 4 vCPUs (Intel Xeon).", "r²SCAN single point, 3 runs (10 atoms): from 12 s to 15 s (both of those: 240 k-points, spin-polarised, light settings) on 16 vCPUs, summing to 40 s.", "r²SCAN relaxation, 2 runs (10 atoms): 24 s (320 k-points, 6 steps) and 40 s (675 k-points, 5 steps) on 16 vCPUs (Intel Xeon).", "r²SCAN single point with band energies (10 atoms, 336 k-points, bands at 481 k-points): 26 s on 16 vCPUs (Intel Xeon).", "r²SCAN single point with density of states (10 atoms, 160 k-points, 1,280-point k-mesh for the density of states): 22 s on 16 vCPUs (Intel Xeon).", "r²SCAN+SOC single point with density of states (10 atoms, 160 k-points, 1,280-point k-mesh for the density of states): 89 s on 16 vCPUs (Intel Xeon).", "Together these used 67 vCPU-minutes."]}}